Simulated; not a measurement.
{"material": "amorphous SiO₂/largely crystalline HfO₂ with an oxide layer of 75% Sr and 25% V", "family": "dipole layers between amorphous silica and largely crystalline hafnia", "design": {"dopant": "V", "codopant": "Sr", "share": 75}, "added_cations_1e14_per_cm2": {"Sr": 5.44, "V": 1.81}, "method": "Learned potentials made this structure. NEP89 quenched the two films, and PET-MAD relaxed them, and then, with every mass set to 25 u, melted the middle of the stack at 5000 K, held it at 3200 K for 4.5 ps, cooled it to 1400 K in 9 ps and then to 100 K, and relaxed it. r²SCAN at 500 eV (PAW, Γ point, dipole correction) then relaxed it for up to 12 steps, towards 0.12 eV/Å. Atoms tagged 0 stayed where the potentials put them, and those tagged 2 moved as one body. The undoped stacks' and crystalline oxides' values were calculated beforehand in the DFT code, with the same PAW files. A threshold shift is the vacuum step of a blank, which is the same stack with a layer of HfO₂, less this stack's.", "check_against_measurements": "This method missed its check: for six elements, differences between mean shifts were 0.32 V off, where 0.25 was allowed and predicting no change gives 0.44. That supports a large change's direction, and not its size. The other quantities are unchecked. Measured with Sr alone, in other stacks: the most negative of five caps of unknown dose (Kirsch et al., Applied Physics Letters, 2008), whose shifts were 0.25 to 0.6 V in size (Sivasubramani et al., VLSI Symposium 2007). No measured shift was compared for V.", "limits": "There is no silicon channel, gate metal or fixed charge, and the layer was put at the interface by hand. The potentials have no explicit long-range electrostatics. PET-MAD's energies favour large dipoles more than r²SCAN's do, so it probably exaggerates differences between layers. The slab's free faces can set its gap. The melt's height is fixed by an assumed volume for each oxide, which the added thickness mostly repeats.", "note": "This is one small glass. Its step scatters from glass to glass by 0.6 to 1.2 V, depending on the layer, so only the mean of many is a prediction. A state's shares are as the DFT code divides it among the atoms, and another division would give other shares.", "zero_of_the_shifts": "The blank only adds HfO₂ to HfO₂, which should shift nothing, yet its vacuum step lies 0.26 ± 0.05 V from that of the stack with no layer, for an unknown cause. So the zero of these shifts is unsure by about that much, and those from the blank were mostly more negative than the measured ones.", "threshold_shift_of_all_cells_V": {"mean": -0.966, "standard_error": 0.083, "cells": 128, "mean_from_the_stack_with_no_layer": -0.702}, "r2SCAN": {"vacuum_step_hafnia_less_silica_eV": -0.527, "slab_gap_eV": 2.883, "highest_filled_state_shares": {"O": 0.93, "Si": 0.0, "Hf": 0.03, "Sr": 0.03, "V": 0.0}, "lowest_empty_state_shares": {"O": 0.28, "Si": 0.0, "Hf": 0.03, "Sr": 0.01, "V": 0.68}, "threshold_shift_V": -0.702, "largest_force_left_eV_per_angstrom": 0.205, "dopants": {"Sr": {"effective_coordination_number": 5.39, "oxygen_bond_angstrom": 2.565, "share_of_its_oxygens_on_Si": 0.42, "share_of_its_oxygens_on_Hf": 0.42}, "V": {"effective_coordination_number": 3.89, "oxygen_bond_angstrom": 1.715, "share_of_its_oxygens_on_Si": 0.0, "share_of_its_oxygens_on_Hf": 0.5}}, "Si_O_Si_bridges": 46, "oxygens_on_one_Si": 4, "O_O_bonds": 0}, "structure_from_the_learned_potentials": {"cell_angstrom": [10.5, 10.5, 29.0], "elements": "O Si O O Si Si O O O O O Si O Si O Si O O Si O O O O Si Si O Si O Si O Si O O O Si Si O O Si O O O Si O Si O Si Si Si O O O Si Si O O O Si O O O O O O O Si O O O O O O O O O Hf Hf O O O O O O O O Hf O O O O O O O Hf O O O O O O Hf Hf O O O O Hf O Hf Hf O O O Hf Hf O O O O Hf O O O Hf O Hf O O O Hf Hf Hf O Hf O Hf O Hf Hf Hf Hf O O Hf O O O Sr Sr O O O V V Sr O Sr O Sr Sr O O O", "tags": "1000001100100110001011011011110010101011100100010011000011100010000010102122111222221221122212122111122111111221111212211121222222222211112211111111111111111111111", "positions_angstrom": [[8.336, 9.514, 9.616], [5.124, 1.172, 6.23], [5.323, 3.706, 8.568], [8.865, 1.651, 5.933], [7.66, 2.62, 6.452], [10.136, 1.412, 6.903], [7.514, 1.473, 12.532], [3.678, 0.471, 10.366], [8.237, 4.099, 6.2], [4.528, 6.225, 8.574], [0.405, 8.281, 12.384], [8.641, 9.618, 8.06], [7.549, 8.554, 5.209], [3.37, 0.929, 11.892], [2.663, 2.377, 11.877], [0.167, 6.698, 8.594], [8.772, 8.165, 7.358], [3.753, 8.69, 9.035], [2.839, 9.96, 9.408], [9.89, 0.076, 7.782], [9.076, 4.196, 10.116], [4.886, 1.142, 12.54], [0.75, 8.021, 7.798], [9.778, 7.386, 11.573], [1.924, 8.872, 11.894], [2.434, 0.303, 8.094], [7.285, 8.778, 10.59], [8.267, 8.013, 11.612], [2.258, 3.78, 11.057], [3.421, 4.363, 10.044], [5.025, 7.752, 8.619], [9.002, 6.321, 5.39], [6.186, 1.801, 10.286], [10.246, 2.674, 7.932], [9.123, 1.9, 12.331], [6.013, 2.256, 8.765], [9.997, 1.284, 13.509], [3.163, 4.462, 7.171], [10.048, 2.954, 9.646], [2.075, 4.796, 12.25], [6.407, 9.868, 11.379], [3.552, 1.296, 5.85], [1.809, 5.321, 6.869], [2.436, 10.317, 12.644], [9.44, 5.14, 6.418], [1.423, 5.681, 8.422], [2.34, 0.419, 6.484], [8.552, 4.7, 11.637], [8.935, 7.883, 5.75], [7.305, 10.165, 7.336], [1.643, 9.391, 10.343], [7.006, 4.966, 11.78], [4.047, 4.688, 8.563], [1.264, 8.144, 6.249], [5.156, 1.198, 7.868], [0.493, 4.634, 6.148], [6.196, 7.844, 9.785], [6.256, 0.948, 11.653], [9.558, 1.754, 10.718], [9.471, 5.82, 7.896], [0.996, 1.225, 6.079], [10.416, 8.448, 5.345], [9.572, 5.914, 12.199], [2.024, 6.709, 6.002], [6.22, 2.295, 5.74], [6.49, 9.203, 6.288], [7.465, 2.416, 8.056], [5.609, 8.139, 7.143], [10.263, 7.186, 10.047], [2.268, 9.375, 5.962], [1.06, 3.327, 10.08], [5.518, 10.246, 5.553], [4.396, 5.011, 23.741], [2.974, 4.83, 19.538], [6.881, 10.26, 21.974], [8.356, 3.26, 23.361], [9.337, 6.777, 19.604], [5.497, 8.582, 20.144], [0.103, 6.796, 18.022], [1.631, 3.257, 21.975], [4.399, 8.509, 23.738], [6.878, 3.261, 21.978], [9.603, 3.268, 21.773], [4.399, 1.51, 23.738], [2.638, 6.817, 18.034], [5.766, 5.011, 22.268], [4.356, 10.262, 21.781], [5.527, 1.474, 20.083], [7.608, 1.801, 16.374], [1.631, 6.756, 21.977], [1.956, 1.505, 23.788], [9.651, 1.512, 23.727], [8.008, 10.073, 17.993], [0.518, 5.007, 22.26], [1.152, 4.945, 16.126], [7.21, 8.511, 23.789], [1.956, 5.004, 23.79], [8.303, 1.68, 19.401], [2.958, 8.513, 19.846], [5.432, 10.212, 18.102], [1.562, 1.461, 18.481], [0.521, 8.506, 22.258], [4.352, 6.762, 21.783], [5.488, 4.967, 20.119], [8.201, 8.517, 19.958], [0.266, 1.46, 20.155], [6.777, 1.331, 18.081], [2.974, 1.556, 19.926], [6.706, 8.494, 18.462], [0.521, 1.506, 22.257], [7.212, 1.509, 23.788], [8.331, 7.237, 14.935], [0.18, 10.41, 18.1], [9.329, 10.232, 19.618], [4.296, 3.208, 19.625], [1.956, 8.508, 23.789], [1.707, 1.599, 16.023], [6.88, 6.76, 21.979], [1.634, 10.257, 21.972], [1.396, 5.151, 18.058], [5.71, 6.802, 14.108], [5.344, 6.777, 18.297], [9.649, 5.012, 23.734], [9.576, 3.268, 19.713], [9.651, 8.508, 23.729], [8.357, 6.758, 23.362], [4.351, 3.265, 21.783], [9.604, 6.761, 21.773], [7.209, 5.01, 23.791], [3.102, 3.256, 23.367], [8.357, 10.258, 23.359], [5.768, 1.509, 22.267], [9.607, 10.26, 21.773], [3.103, 10.256, 23.364], [0.204, 8.526, 20.006], [6.611, 5.19, 18.276], [2.763, 10.285, 18.075], [3.927, 6.692, 19.673], [3.103, 6.756, 23.367], [5.769, 8.51, 22.266], [4.117, 10.248, 19.686], [8.258, 4.751, 19.401], [0.224, 5.088, 20.074], [1.494, 8.544, 18.244], [5.813, 3.251, 18.125], [0.403, 3.191, 18.208], [3.12, 2.914, 17.796], [4.664, 6.087, 11.997], [6.248, 3.088, 14.918], [7.893, 6.84, 18.131], [1.475, 8.677, 16.249], [6.669, 5.253, 16.202], [6.759, 6.901, 15.395], [3.278, 2.322, 16.124], [1.102, 3.471, 14.067], [4.585, 1.266, 15.934], [0.221, 6.954, 15.238], [9.131, 3.518, 12.663], [9.621, 0.432, 15.848], [3.928, 9.379, 15.98], [3.061, 7.816, 12.115], [3.546, 3.481, 14.958], [6.207, 8.266, 16.345]]}, "structure_after_r2SCAN": {"cell_angstrom": [10.5, 10.5, 29.0], "elements": "O Si O O Si Si O O O O O Si O Si O Si O O Si O O O O Si Si O Si O Si O Si O O O Si Si O O Si O O O Si O Si O Si Si Si O O O Si Si O O O Si O O O O O O O Si O O O O O O O O O Hf Hf O O O O O O O O Hf O O O O O O O Hf O O O O O O Hf Hf O O O O Hf O Hf Hf O O O Hf Hf O O O O Hf O O O Hf O Hf O O O Hf Hf Hf O Hf O Hf O Hf Hf Hf Hf O O Hf O O O Sr Sr O O O V V Sr O Sr O Sr Sr O O O", "tags": "1000001100100110001011011011110010101011100100010011000011100010000010102122111222221221122212122111122111111221111212211121222222222211112211111111111111111111111", "positions_angstrom": [[8.324, 9.539, 9.614], [5.124, 1.172, 6.23], [5.323, 3.706, 8.568], [8.865, 1.651, 5.933], [7.66, 2.62, 6.452], [10.136, 1.412, 6.903], [7.58, 1.377, 12.411], [3.68, 0.514, 10.311], [8.237, 4.099, 6.2], [4.528, 6.225, 8.574], [0.358, 8.342, 12.292], [8.641, 9.618, 8.06], [7.549, 8.554, 5.209], [3.387, 0.958, 11.835], [2.722, 2.416, 11.858], [0.167, 6.698, 8.594], [8.772, 8.165, 7.358], [3.753, 8.69, 9.035], [2.855, 9.963, 9.395], [9.89, 0.076, 7.782], [9.123, 4.208, 10.051], [4.9, 1.061, 12.51], [0.75, 8.021, 7.798], [9.746, 7.374, 11.552], [1.913, 8.88, 11.903], [2.434, 0.303, 8.094], [7.268, 8.746, 10.547], [8.25, 7.962, 11.525], [2.222, 3.774, 11.017], [3.392, 4.368, 10.028], [5.025, 7.752, 8.619], [9.002, 6.321, 5.39], [6.162, 1.797, 10.281], [10.246, 2.674, 7.932], [9.178, 1.767, 12.104], [6.013, 2.256, 8.765], [10.18, 1.055, 13.07], [3.163, 4.462, 7.171], [10.05, 2.943, 9.574], [1.923, 4.79, 12.182], [6.365, 9.816, 11.334], [3.552, 1.296, 5.85], [1.809, 5.321, 6.869], [2.505, 10.316, 12.593], [9.44, 5.14, 6.418], [1.423, 5.681, 8.422], [2.34, 0.419, 6.484], [8.632, 4.623, 11.581], [8.935, 7.883, 5.75], [7.305, 10.165, 7.336], [1.69, 9.366, 10.343], [7.092, 4.713, 11.883], [4.047, 4.688, 8.563], [1.264, 8.144, 6.249], [5.156, 1.198, 7.868], [0.493, 4.634, 6.148], [6.226, 7.829, 9.712], [6.263, 0.89, 11.605], [9.464, 1.7, 10.483], [9.471, 5.82, 7.896], [0.996, 1.225, 6.079], [10.416, 8.448, 5.345], [9.586, 5.869, 12.145], [2.024, 6.709, 6.002], [6.22, 2.295, 5.74], [6.49, 9.203, 6.288], [7.465, 2.416, 8.056], [5.609, 8.139, 7.143], [10.271, 7.175, 10.039], [2.268, 9.375, 5.962], [1.062, 3.218, 10.054], [5.518, 10.246, 5.553], [4.877, 5.196, 22.843], [3.494, 5.061, 18.816], [7.362, 10.445, 21.075], [8.837, 3.445, 22.462], [9.835, 6.966, 18.71], [5.94, 8.739, 19.276], [0.619, 6.935, 17.149], [2.112, 3.442, 21.076], [4.88, 8.694, 22.84], [7.359, 3.446, 21.08], [10.084, 3.454, 20.875], [4.88, 1.695, 22.84], [3.142, 6.97, 17.188], [6.247, 5.196, 21.37], [4.837, 10.447, 20.883], [5.994, 1.689, 19.194], [8.187, 1.91, 15.534], [2.112, 6.942, 21.079], [2.437, 1.69, 22.89], [10.132, 1.697, 22.828], [8.449, 10.248, 17.174], [0.998, 5.192, 21.362], [1.787, 5.0, 15.399], [7.691, 8.696, 22.891], [2.436, 5.19, 22.892], [8.766, 1.871, 18.522], [3.43, 8.718, 18.964], [5.894, 10.394, 17.256], [2.03, 1.625, 17.533], [1.002, 8.691, 21.359], [4.833, 6.947, 20.884], [6.017, 5.185, 19.226], [8.685, 8.703, 19.111], [0.763, 1.63, 19.24], [7.232, 1.526, 17.165], [3.455, 1.775, 18.948], [7.17, 8.69, 17.646], [1.002, 1.691, 21.359], [7.692, 1.694, 22.89], [8.946, 7.71, 14.258], [0.632, 10.578, 17.182], [9.811, 10.427, 18.738], [4.821, 3.432, 18.759], [2.437, 8.693, 22.89], [2.568, 1.834, 15.14], [7.361, 6.945, 21.08], [2.114, 10.442, 21.074], [1.971, 5.277, 17.327], [6.292, 7.219, 13.316], [5.84, 6.981, 17.384], [10.13, 5.197, 22.836], [10.045, 3.421, 18.808], [10.132, 8.693, 22.831], [8.838, 6.943, 22.463], [4.832, 3.45, 20.885], [10.085, 6.946, 20.874], [7.69, 5.195, 22.893], [3.582, 3.441, 22.469], [8.838, 10.443, 22.46], [6.249, 1.694, 21.368], [10.088, 10.446, 20.874], [3.584, 10.441, 22.466], [0.683, 8.712, 19.108], [7.125, 5.416, 17.402], [3.221, 10.455, 17.182], [4.446, 6.922, 18.798], [3.584, 6.941, 22.469], [6.25, 8.695, 21.368], [4.573, 10.46, 18.794], [8.784, 4.951, 18.481], [0.73, 5.234, 19.181], [1.979, 8.693, 17.38], [6.354, 3.497, 17.239], [0.852, 3.328, 17.275], [3.59, 3.356, 16.97], [4.399, 5.824, 12.434], [6.938, 3.411, 14.139], [8.394, 7.076, 17.255], [1.94, 8.831, 15.396], [7.243, 5.59, 15.328], [7.334, 7.265, 14.607], [3.996, 2.788, 15.345], [0.998, 3.271, 13.951], [5.283, 1.717, 15.377], [0.899, 6.942, 14.467], [9.235, 3.376, 12.529], [9.621, -0.237, 15.048], [4.244, 9.818, 15.037], [2.923, 7.746, 12.325], [4.413, 3.94, 14.176], [6.724, 8.61, 15.509]]}, "run_times": ["melt and quench of 2 cells with the learned potential PET-MAD, 64 runs (163 atoms): 2,560 to 5,248 s each on 4 vCPUs (AMD EPYC, Intel Xeon).", "r²SCAN relaxation, 128 runs (163 atoms): 107 to 1,574 s each on 16 vCPUs (AMD EPYC, Intel Xeon).", "HSE06 single point, 4 runs (163 atoms): 439 to 1,027 s each on 16 vCPUs (AMD EPYC, Intel Xeon)."]}